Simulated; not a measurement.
{"formula": "K2VO(P2O7)", "space_group": "P4bm", "property": "electronic permittivity and Born charges", "method": {"name": "HSE06 perturbation theory, with the ions held, on the structure from r²SCAN+U (U = 1 eV on V), in its magnetic order", "program": "dft", "known_error": "In our tests of HSE06 on 15 magnetic insulators, beside four in which it gave no value or didn't finish, the electronic permittivity was typically 6% from the measured one, and no crystal's mean error was much over 10%, except in two compounds of Eu, whose values were 20 and 51% too high."}, "notes": ["The indices and the reflectance, at normal incidence, hold well below the gap and above the vibrations, and the polarisability is by Clausius and Mossotti's relation. A single permittivity is a mean over directions, and the single index and the reflectance follow from the mean electronic permittivity. The principal indices are listed lowest first, and the birefringence is their spread.", "Tensors have x along a and y in the plane of a and b, and a Born tensor is that of the atom at its site's listed position, with a row for each direction of the field. An element's sites are numbered in the structure's order.", "The structure's stability wasn't tested in HSE06.", "The remaining notes are on the crystal's structure and ground state.", "r²SCAN+U can choose the wrong magnetic order, or give one to a crystal that really has none.", "A U can give moments to a compound with one d electron that really has none, as it does the metal SrVO₃, and VO₂, whose ions really pair."], "structure": {"cell": {"a": 8.323, "c": 5.365}, "sites": [["K", "4c", 0.1716, 0.6716, 0], ["V", "2a", 0, 0, 0.473], ["P", "4c", 0.3717, 0.8717, 0.4839], ["O", "2a", 0, 0, 0.7693], ["O", "2b", 0.5, 0, 0.3721], ["O", "4c", 0.3738, 0.8738, 0.7611], ["O", "8d", 0.0757, 0.2138, 0.3619]], "relaxed_in": "r²SCAN+U (U = 1 eV on V)", "starting_structure": "a measured one from the Crystallography Open Database"}, "values": {"electronic_permittivity": 2.51, "refractive_index": 1.58, "principal_refractive_indices": [1.543, 1.604, 1.604], "birefringence": 0.061, "reflectance_below_the_gap": 0.051, "electronic_polarisability_Å3_per_formula_unit": 14.8, "electronic_permittivity_tensor": [[2.57, 0, 0], [0, 2.57, 0], [0, 0, 2.38]], "born_charges_e": [{"site": "K", "mean": 1.23, "tensor": [[1.16, 0.06, 0.01], [0.06, 1.16, 0.01], [0.01, 0.01, 1.35]]}, {"site": "V", "mean": 3.32, "tensor": [[3.76, 0.01, 0], [-0.01, 3.76, 0], [0, 0, 2.44]]}, {"site": "P", "mean": 3.58, "tensor": [[4.03, -0.11, 0.07], [-0.11, 4.03, 0.07], [0.02, 0.02, 2.66]]}, {"site": "O1", "mean": -1.07, "tensor": [[-0.72, 0, 0], [0, -0.72, 0], [0, 0, -1.77]]}, {"site": "O2", "mean": -1.89, "tensor": [[-2.29, -1.23, 0], [-1.23, -2.29, 0], [0, 0, -1.11]]}, {"site": "O3", "mean": -1.37, "tensor": [[-1.22, -0.01, 0.01], [-0.01, -1.22, 0.01], [-0.02, -0.02, -1.67]]}, {"site": "O4", "mean": -1.81, "tensor": [[-1.33, -0.69, -0.03], [-0.68, -3.02, -0.24], [-0.01, -0.04, -1.07]]}]}, "ground_state": {"method": "r²SCAN+U", "program": "dft", "energy_above_hull_meV_per_atom": 2, "magnetic_order": "antiferromagnetic"}, "run_times": {"this_property": ["HSE06 single point (26 atoms, 16 k-points, spin-polarised): 4.1 min on 16 vCPUs (Intel Xeon).", "HSE06 DFPT permittivity and Born charges with their ground state (26 atoms, 16 k-points, further k-points of its own for the field's response, spin-polarised): 6.8 min on 32 vCPUs (Intel Xeon).", "Together these used 4.7 vCPU-hours."]}}